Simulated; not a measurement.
{"formula": "Na2BiInCl6", "space_group": "R3", "property": "effective masses", "method": {"name": "r²SCAN+rVV10 without spin–orbit coupling or phonons, as the bare bands' conductivity masses, averaged over each edge's carriers at 300 K", "program": "The DFT code and BoltzTraP2 26.3.1"}, "notes": ["A carrier's mass is the harmonic mean over directions.", "The distance to the next band is the least at one k-point, among the states within 0.1 eV of the edge.", "Spin–orbit coupling on its heavy atoms can change the masses markedly.", "Coordinates of k are in the reciprocal axes of the conventional cell.", "The remaining notes are on the crystal's structure and ground state.", "Without spin–orbit coupling, the gap in r²SCAN+rVV10 of a compound of Pb, Bi or Po can be far wider than the real one, as it is in PbTe and Bi₂Te₃.", "With spin–orbit coupling a gap in r²SCAN+rVV10 is usually too narrow, so it needn't be nearer the real one than the gap without."], "caution": "Some of these results are doubtful; see the notes after them.", "values": {"electron_mass_mₑ": 2.6, "electron_masses_by_direction_mₑ": {"in the ab plane": 2.5, "along c": 2.9}, "electron_density_of_states_mass_mₑ": 11, "effective_density_of_conduction_states_at_300_K_per_cm3": 9.1e+20, "conduction_bottom_at": "near k = (0, 0.33, 0.5)", "distance_to_the_next_conduction_band_eV": 0.02, "hole_mass_mₑ": 5.2, "hole_masses_by_direction_mₑ": {"in the ab plane": 5.2, "along c": 5.2}, "hole_density_of_states_mass_mₑ": 8.9, "effective_density_of_valence_states_at_300_K_per_cm3": 6.7e+20, "valence_top_at": "Γ", "distance_to_the_next_valence_band_eV": 1.08}, "structure": {"cell": {"a": 7.153, "c": 19.02}, "sites": [["Na", "3a", 0, 0, 0], ["Na", "3a", 0, 0, 0.4824], ["Bi", "3a", 0, 0, 0.6805], ["In", "3a", 0, 0, 0.2023], ["Cl", "9b", 0.0144, 0.3459, 0.7509], ["Cl", "9b", 0.0212, 0.6025, 0.2548]], "relaxed_in": "r²SCAN+rVV10", "starting_structure": "a calculated one from the Alexandria database"}, "ground_state": {"method": "r²SCAN+rVV10", "program": "dft", "energy_above_hull_meV_per_atom": 75, "magnetic_order": "none"}, "notes_on_the_results": {"on_the_method": {"known_error": "We have no test on bands as narrow as its holes', whose masses depend strongly on the functional, and whose real carriers often hop as small polarons."}}, "run_times": {"this_property": ["r²SCAN+rVV10 single point with band energies, 2 runs (10 atoms, 50 k-points): 12 s (bands at 1 k-point) and 32 s (bands at 40 k-points) on 4 vCPUs (Intel Xeon).", "r²SCAN+rVV10 single point with band energies, 4 runs (10 atoms, 50 k-points): from 7 s (bands at 263 k-points) to 34 s (bands at 287 k-points) on 16 vCPUs, summing to 78 s.", "BoltzTraP2, band interpolation and Boltzmann transport (10 atoms, 4 bands, 554 irreducible k-points): 5 s on 4 vCPUs (Intel Xeon).", "Together these used 24 vCPU-minutes."]}}